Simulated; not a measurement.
{"formula": "KNaSmTaO5", "space_group": "P4/nmm", "property": "point defect", "of": {"defect": "N on O's site", "site": ["O", "2c", 0.25, 0.25, 0.9649]}, "method": {"name": "r²SCAN supercell at one k-point, searched from several starting structures in PBEsol, relaxed in VASP, given its energies by single points in our DFT code, corrected for its size, and set against HSE06's band edges", "program": "VASP 6.6.1 for the supercells' structures, with our DFT code for their energies, our DFT code for the band edges and the permittivity, our DFT code for the search for higher spins, and pydefect 0.10.1 for the correction", "known_error": "Twenty-four acceptors' levels were 0.26 eV from measured ones on average, and mostly too deep; formation energies were 0.5 eV off for Schottky and Frenkel pairs, nearly all in halides, and a like calculation of neutral oxygen vacancies was 0.8 eV off. All those tests but the oxygen vacancies' had VASP's energies for the supercells, and not our DFT code's. For those energies the cells weren't relaxed again in our DFT code, which would usually change the energies only slightly. A capture's relaxation and emission peak are more sensitive to that."}, "notes": ["Its structure at a charge of +1 isn't described here, and may differ by bonds that are broken or made. Only the nearest neighbours are listed, so longer bonds may be left out. In such a compound of Ta, HSE06's gap may be too wide as well as too narrow, and the levels' depths err with it. The edges' error also passes into the formation energies of charged states, and of those with a shallow or localised carrier.", "The remaining notes are on the crystal's structure and ground state.", "Sm is calculated as trivalent, with its 4f electrons held in the core, so their moment and levels are left out. Its PAW file is pslibrary's, regenerated with an added f projector that was set by agreement with VASP.", "Sm's empty 4f level may really lie below the conduction band, and narrow the gap.", "The gap in r²SCAN is usually too narrow, unless a real 4f level lies inside it.", "The ground state's values with spin–orbit coupling are our DFT code's without it, plus the changes that VASP finds in r²SCAN, since our DFT code can't add it with our PAW files that hold 4f electrons in the core."], "caution": "Some of these results are doubtful; see the notes after them.", "structure": {"origin_choice": 2, "cell": {"a": 5.691, "c": 8.226}, "sites": [["K", "2a", 0.75, 0.25, 0], ["Na", "2c", 0.25, 0.25, 0.2411], ["Sm", "2b", 0.75, 0.25, 0.5], ["Ta", "2c", 0.25, 0.25, 0.7407], ["O", "2c", 0.25, 0.25, 0.9649], ["O", "8j", 0.0187, 0.0187, 0.6693]], "relaxed_in": "r²SCAN", "starting_structure": "a calculated one from the Materials Project"}, "values": {"host_band_gap_eV": 5.08, "stable_charges": null, "transition_levels": [{"charges": "+2/+1", "above_valence_band_eV": null, "below_conduction_band_eV": null}, {"charges": "+1/0", "above_valence_band_eV": null, "below_conduction_band_eV": null}, {"charges": "0/-1", "above_valence_band_eV": 1.83, "below_conduction_band_eV": 3.25}], "formation_energy_with_fermi_level_at_valence_band_top_eV": {"+2": null, "+1": null, "0": 2.34, "-1": 4.17}, "formation_energy_with_fermi_level_in_mid_gap_eV": 1.63, "growth_for_these_energies": {"favours_the_defect": "most", "chemical_potentials_from_elements_at_0_K_eV": {"N": -1.03, "O": -4.18}, "in_equilibrium_with": ["N₂ gas at 1000 K and 1 bar", "solid K₃TaO₄ (structure by analogy)", "solid Na₃TaO₄ (structure by analogy)", "solid K₂Na₂Sm₄Ta₂O₁₃ from the Materials Project", "solid KTaN₂ from the Materials Project"]}, "unpaired_electrons": {"+2": null, "+1": 0, "0": 1, "-1": 0}, "capture_of_a_carrier": {"charge_before": 0, "captures": "electron", "zero_phonon_line_eV": 3.25, "relaxation_energy_eV": 1.05, "mean_phonon_energy_meV": 65, "huang_rhys_factor": 16.0, "classical_barrier_to_nonradiative_capture_eV": 1.16, "emission_peak_if_radiative_eV": 2.2, "emission_width_at_300_K_eV": 0.67}}, "ground_state": {"method": "r²SCAN", "program": "our DFT code", "energy_above_hull_meV_per_atom": 0, "magnetic_order_without_4f_moments": "none"}, "notes_on_the_results": {"notes": ["Charges from +3 to −1 were calculated, in a supercell of 72 atoms whose images lie 11.4 Å apart. There, at one mean-value k-point, away from Γ, VASP relaxed 19 defect structures with PBEsol, and then, with r²SCAN, the best at each charge that the defect held. A relaxation stops, often at its first step in the second functional, once it is predicted to gain under 4 meV more in the first or 8 meV in the second, and that gain is counted. One that runs out of steps may have up to 50 meV left. The size correction (after Kumagai and Oba) uses a static permittivity of 12.2 to 12.8 by axis. Of two sites it is on the one that is lowest at a charge of −1, by 0.05 eV in PBEsol. Its other charges were started only there, and on another site its levels may differ.", "Aligned by the mean electrostatic potential, HSE06's valence-band top lies 0.71 eV below r²SCAN's, and its conduction-band bottom 0.31 eV above r²SCAN's, whose gap is 4.05 eV with the supercell's settings. These values leave out spin–orbit coupling, which hardly changes the ground state's gap. The 4f electrons of Sm are held in the core, so any band edge, level or trapping that they would bring is left out. Unless it is said below, a deep level stays put while those edges move, so its depth changes by that edge's shift.", "The formation energies and levels are from single points in our DFT code with r²SCAN, at the same k-point, on the structures that VASP relaxed: the perfect cell's and the defect's at charges of +3, +2, +1, 0 and −1. The elements' energies are our DFT code's too, as the chemical potentials are. The structures, the spins, the orbitals that decide which states count and the relaxation that follows a capture are VASP's. So are r²SCAN's own gap and band edges above. Our DFT code holds the 4f electrons of Sm in the core too, with an f projector that was set by agreement with VASP.", "At a charge of −1, it has 1 Ta at 1.83 Å, where O had 1 Ta at 1.84 Å. At a charge of 0, with one unpaired electron and 71% of the atoms' spin on one N, it has 1 Ta at 1.94 Å and 1 Na at 2.33 Å, where O had 1 Ta at 1.84 Å and 1 Na at 2.27 Å. At a charge of +2, with one unpaired electron and 93% of the atoms' spin on one N and one O, it has 1 O at 1.38 Å and 1 Ta at 2.02 Å, where O had 1 Ta at 1.84 Å, and lies 0.6 Å off the site, and one O atom has moved 1.6 Å towards the defect's site.", "Where a closed shell's last filled and first empty orbitals lay close in energy and were at least partly localised, our DFT code relaxed it in r²SCAN both without spin and as a triplet. For the charge of +3, where they lay 0.04 eV apart, the triplet was then relaxed in VASP too, and there it lies 0.40 eV lower than the closed shell, and so takes its place. No state with opposed spins and no net moment was sought.", "At a charge of 0 the defect can capture an electron from the conduction-band bottom, which frees 3.25 eV. The atoms then move, by 2.2 amu^½ Å in mass-weighted distance, and give 1.05 eV to phonons, so the emission peaks at 2.20 eV. Of that relaxation, 0.44 eV is the correction for the cell's size, mostly for the ions' polarisation beyond it. The motion and its forces are only those within the cell. By the forces that set off that motion, the phonons' mean energy is 65 meV, and so the Huang–Rhys factor is 16. That makes the band 0.62 eV wide at half its height in the cold, and 0.67 eV at 300 K. The two states' parabolas cross 1.2 eV up, which is the classical barrier to capture without light. Any error in HSE06's gap passes into these energies. Stiff modes rule the phonons' mean energy, so the Huang–Rhys factor is a lower bound. In our tests in GaN, this method's emission peaks were 0.15 to 0.9 eV too low.", "This method gives each carrier all of its band edge's move from r²SCAN to HSE06, or none of it, though a carrier may really take a part. Carriers that several atoms near the defect share are given none, which may leave the calculated state too low at a charge of +3 and 0. So the energy at a charge of +3 turns on that, and isn't settled.", "The closed shell at a charge of +1 came out unstable beside a stable open one, from whose structure it wasn't started. So a lower form or spin of it may have been missed, and its energy and levels aren't settled.", "N₂ and O₂ are taken as no richer than at 1000 K and 1 bar, and all else is at 0 K. With the Fermi level near enough to the valence-band top, or less than 0.90 eV below the conduction-band bottom, its energy is below zero, so it would form until it had pushed the Fermi level back.", "With two or more holes, this defect may have a lower structure than the search found, since the atoms around it can then bond or move in more ways than were tried. So the values that this is likeliest to change aren't given, and the others are for the structures that were found."]}, "run_times": {"this_property": ["Our DFT code, r²SCAN single point (18 atoms, 36 k-points): 11 s on 4 vCPUs (Intel Xeon).", "Our DFT code, HSE06 single point (18 atoms, 32 k-points): 41 s on 16 vCPUs (Intel Xeon).", "Our DFT code, r²SCAN single point with band energies (18 atoms, 64 k-points, bands at 4 k-points): 17 s on 4 vCPUs (Intel Xeon).", "Our DFT code, r²SCAN DFPT Γ-point phonons, permittivity and Born charges with their ground state (18 atoms, 36 k-points): 3.5 min on 16 vCPUs (AMD EPYC).", "pydefect, finite-size charge corrections, 24 runs: 1 to 4 s each on 4 vCPUs, summing to 59 s.", "Our DFT code, r²SCAN relaxation of a supercell's atoms, to compare its spins, 2 runs (72 atoms, 1 k-point): 5.7 min (spin-polarised, 7 steps) and 6.5 min (8 steps) on 4 vCPUs (Intel Xeon).", "Our DFT code, r²SCAN single point, 6 runs (72 atoms, 1 k-point): from 8 s to 66 s (spin-polarised) on 16 vCPUs (Intel Xeon), summing to 2.8 min.", "Its runs, timed or not, include those on the perfect crystal, and any on an element, but not those behind its hull of competing phases."]}}